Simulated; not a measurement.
{"formula": "Ag3(PO4)2", "space_group": "P2_1/c", "property": "dielectric response", "method": {"name": "PBEsol+U (U = 5 eV on Ag) perturbation theory, at 0 K, in its magnetic order", "program": "dft", "known_error": "In our tests of PBEsol on magnetic insulators, nearly all with a U, the electronic permittivity was typically 17% above the measured one (17 crystals, whose mean errors ran from 5 to 40%), and the static one typically 15% off, mostly too high, and at worst by about 43% (19, many measured at room temperature), but no tested crystal had a moment on a 4d or 5d metal."}, "notes": ["The remaining notes are on the crystal's structure and ground state.", "r²SCAN can choose the wrong magnetic order, or give one to a crystal that really has none."], "caution": "Some of these results are doubtful; see the notes after them.", "values": {"static_permittivity": null, "electronic_permittivity": null, "ionic_permittivity": null, "refractive_index": null, "principal_refractive_indices": null, "birefringence": null, "reflectance_below_the_gap": null, "electronic_polarisability_Å3_per_formula_unit": null, "static_permittivity_tensor": null, "electronic_permittivity_tensor": null, "born_charges_e": null, "infrared_active_frequencies_cm-1": null, "permittivity_that_each_adds": null, "other_optical_frequencies_cm-1": null, "highest_polar_longitudinal_frequency_cm-1": null}, "structure": {"cell": {"a": 5.083, "b": 9.978, "c": 8.27, "beta": 125.44}, "sites": [["Ag", "2a", 0, 0, 0], ["Ag", "4e", 0.2066, 0.1259, 0.6553], ["P", "4e", 0.3386, 0.6773, 0.3435], ["O", "4e", 0.0954, 0.5831, 0.1691], ["O", "4e", 0.2257, 0.6798, 0.8095], ["O", "4e", 0.3249, 0.1725, 0.1241], ["O", "4e", 0.3813, 0.6154, 0.5307]], "relaxed_in": "r²SCAN", "starting_structure": "a guess, made by putting other elements into another crystal's structure, and relaxing or resizing it with learned potentials"}, "ground_state": {"method": "r²SCAN", "program": "dft", "energy_above_hull_meV_per_atom": 21, "magnetic_order": "antiferromagnetic"}, "notes_on_the_results": {"notes": ["In r²SCAN the gap is under 0.3 eV, so the crystal was relaxed again in PBEsol+U, with a U of 5 eV on Ag. These results are for that crystal, and the structure that is given is the one from which it began. The new cell is 0.9% larger, and its gap on the k-mesh is 0.29 eV.", "The numbers that follow are only as calculated, and are too unsure to count as results. In PBEsol+U the least direct gap is only 0.27 eV, under our limit of 0.3 eV, below which the response to a field may not be converged.", "The k-mesh may be coarse for the vibrations. It wasn't refined further, since a small error in their forces would change the static permittivity by under 4%.", "Electronic permittivity ε∞, with the ions held: 21.47 along b, and from 9.99 to 17.71 in the plane of a and c, with a mean of 16.39. Well below the gap and above the vibrations, the mean gives a refractive index of 4.049, and the birefringence is 1.473. The least direct gap is only 0.27 eV in PBEsol+U, whose gaps are usually too narrow, so the electronic permittivity and the figures that grow with it may be too large. In our tests r²SCAN's ε∞ was 7% above measurement in GaAs, but 29% in Cu₂O, whose band edge has d states.", "Born charges in e, as means over directions, with their range over an element's sites: Ag +2.52 to +2.59, P +3.06, O −1.82 to −1.66.", "Static permittivity, with the ions free and the cell held: 27.4 along b, and from 14.7 to 23.6 in the plane of a and c, with a mean of 21.9. Of the 5.50 that the ions add to the mean permittivity, 0.71 comes from the vibration at 214 cm⁻¹ (kinetic energy 47% Ag and 44% O), 0.65 from that at 72 cm⁻¹ (79% Ag and 17% O) and 0.65 from that at 261 cm⁻¹ (50% O, 25% Ag and 25% P). The lowest vibration that adds 0.1 or more is at 67 cm⁻¹ (81% Ag and 14% O), and adds 0.40. The polar vibrations' mean frequency, weighted by what each adds and taken over inverse squares, is 134 cm⁻¹. That leaves out those under 67 cm⁻¹, which together add only 0.06.", "Optical vibrations at Γ, without the longitudinal shift, run from 47 to 1088 cm⁻¹, and number 75. The lowest optical vibration's kinetic energy is 82% Ag and 13% O, and the highest one's 61% O and 39% P. With the field that a long polar wave brings, the polar vibrations reach 1084 cm⁻¹ at most, so the highest frequency is still the 1088 of one that isn't polar.", "The remaining notes are on the crystal's structure and ground state.", "Without a U, the gap in r²SCAN of a compound with moments on an open d shell can be several times too narrow."]}, "run_times": {"this_property": ["PBEsol+U single point, 4 runs (52 atoms, spin-polarised): from 16 s (16 k-points) to 63 s (64 k-points) on 16 vCPUs (Intel Xeon), summing to 2.6 min.", "PBEsol+U search for the lowest filling of the orbitals (52 atoms, 4 k-points, spin-polarised, light settings): 57 s on 4 vCPUs (Intel Xeon).", "PBEsol+U relaxation (52 atoms, 36 k-points, spin-polarised, 6 steps): 73 s on 16 vCPUs (Intel Xeon).", "PBEsol+U single point with band energies, 2 runs (52 atoms, 60 k-points, spin-polarised): 65 s (bands at 22 k-points) and 2.2 min (bands at 100 k-points) on 16 vCPUs (Intel Xeon).", "PBEsol+U DFPT Γ-point phonons, permittivity and Born charges with their ground state (52 atoms, 60 k-points, further k-points of its own for the field's response, spin-polarised): 83 min on 16 vCPUs (Intel Xeon).", "Together these used 24 vCPU-hours."]}}